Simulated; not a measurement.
{"material": "amorphous SiO₂/largely crystalline HfO₂ with an oxide layer of 75% Be and 25% Li", "family": "dipole layers between amorphous silica and largely crystalline hafnia", "design": {"dopant": "Li", "codopant": "Be", "share": 75}, "added_cations_1e14_per_cm2": {"Be": 5.44, "Li": 1.81}, "method": "Learned potentials made this structure. NEP89 quenched the two films, and PET-MAD relaxed them, and then, with every mass set to 25 u, melted the middle of the stack at 5000 K, held it at 3200 K for 4.5 ps, cooled it to 1400 K in 9 ps and then to 100 K, and relaxed it. r²SCAN at 500 eV (PAW, Γ point, dipole correction) then relaxed it for up to 12 steps, towards 0.12 eV/Å. Atoms tagged 0 stayed where the potentials put them, and those tagged 2 moved as one body. The undoped stacks' and crystalline oxides' values were calculated beforehand in the DFT code, with the same PAW files. A threshold shift is the vacuum step of a blank, which is the same stack with a layer of HfO₂, less this stack's.", "check_against_measurements": "This method missed its check: for six elements, differences between mean shifts were 0.32 V off, where 0.25 was allowed and predicting no change gives 0.44. That supports a large change's direction, and not its size. The other quantities are unchecked. No measured shift was compared for Be. No measured shift was compared for Li.", "limits": "There is no silicon channel, gate metal or fixed charge, and the layer was put at the interface by hand. The potentials have no explicit long-range electrostatics. PET-MAD's energies favour large dipoles more than r²SCAN's do, so it probably exaggerates differences between layers. The slab's free faces can set its gap. The melt's height is fixed by an assumed volume for each oxide, which the added thickness mostly repeats.", "note": "This is one small glass. Its step scatters from glass to glass by 0.6 to 1.2 V, depending on the layer, so only the mean of many is a prediction. A state's shares are as the DFT code divides it among the atoms, and another division would give other shares.", "zero_of_the_shifts": "The blank only adds HfO₂ to HfO₂, which should shift nothing, yet its vacuum step lies 0.26 ± 0.05 V from that of the stack with no layer, for an unknown cause. So the zero of these shifts is unsure by about that much, and those from the blank were mostly more negative than the measured ones. This layer's mean shift is negative from the blank and positive from the stack with no layer, so the calculation doesn't show which way it moves a threshold.", "threshold_shift_of_all_cells_V": {"mean": -0.21, "standard_error": 0.079, "cells": 128, "mean_from_the_stack_with_no_layer": 0.055}, "r2SCAN": {"vacuum_step_hafnia_less_silica_eV": -0.613, "slab_gap_eV": 4.373, "highest_filled_state_shares": {"O": 0.94, "Si": 0.0, "Hf": 0.04, "Li": 0.0, "Be": 0.01}, "lowest_empty_state_shares": {"O": 0.4, "Si": 0.01, "Hf": 0.59, "Li": 0.0, "Be": 0.0}, "threshold_shift_V": -0.888, "largest_force_left_eV_per_angstrom": 0.078, "dopants": {"Be": {"effective_coordination_number": 3.4, "oxygen_bond_angstrom": 1.595, "share_of_its_oxygens_on_Si": 0.35, "share_of_its_oxygens_on_Hf": 0.59}, "Li": {"effective_coordination_number": 2.6, "oxygen_bond_angstrom": 1.931, "share_of_its_oxygens_on_Si": 0.4, "share_of_its_oxygens_on_Hf": 0.6}}, "Si_O_Si_bridges": 40, "oxygens_on_one_Si": 16, "O_O_bonds": 0}, "structure_from_the_learned_potentials": {"cell_angstrom": [10.5, 10.5, 28.0], "elements": "O Si O O O O Si O O O Si O O O Si O O Si O Si O Si O O O Si O Si Si O Si Si O O O O Si O O O O O Si O O O O O Si Si Si Si O O O O O O O O Si O O Si Si Si O O Si O Si O O Hf O Hf Hf Hf Hf O Hf O Hf Hf O O Hf O Hf O Hf O Hf O O Hf O O O Hf O Hf O O O O O O O O O O Hf O O O O O O O O O O O Hf Hf Hf O Hf O O Hf O O O O Hf O Hf O Hf O O O Li Li Be O O O Be Be O Be O O Be Be O", "tags": "010100001001101001000101011101000010001111011110110101011011111010010011112211221221121212112222111112212221122121222111122212211112121112222121111111111111111", "positions_angstrom": [[2.121, 7.28, 5.411], [6.252, 8.473, 10.127], [10.264, 1.556, 8.146], [4.519, 4.847, 13.796], [2.691, 8.242, 7.9], [8.355, 8.876, 6.966], [4.831, 10.38, 6.295], [0.05, 10.174, 6.185], [6.109, 1.564, 12.423], [6.27, 8.581, 8.534], [0.687, 0.964, 6.922], [4.521, 9.768, 13.191], [1.397, 2.504, 10.09], [10.127, 7.461, 5.782], [1.852, 7.01, 11.613], [0.096, 8.623, 8.198], [5.405, 4.219, 6.561], [6.164, 5.478, 10.128], [1.073, 3.748, 7.751], [0.381, 2.865, 8.905], [3.674, 9.359, 5.716], [8.705, 4.173, 10.689], [3.021, 3.514, 5.888], [0.6, 6.745, 12.552], [0.8, 4.905, 5.427], [0.856, 3.817, 15.606], [8.461, 2.838, 11.575], [7.645, 1.935, 12.651], [0.868, 6.426, 5.995], [6.705, 6.959, 10.497], [1.425, 3.586, 6.176], [3.498, 0.993, 8.517], [4.831, 1.484, 5.821], [4.603, 10.494, 7.887], [8.578, 0.451, 12.591], [6.742, 6.724, 6.804], [9.913, 8.779, 6.736], [4.023, 2.496, 8.12], [3.107, 0.622, 10.039], [1.302, 7.371, 10.099], [0.991, 2.684, 14.551], [9.076, 5.534, 11.494], [6.857, 8.356, 7.048], [5.287, 4.902, 11.342], [4.824, 7.175, 12.642], [9.792, 3.832, 9.569], [9.133, 8.286, 12.158], [1.055, 6.288, 7.614], [4.347, 5.645, 12.43], [9.486, 6.69, 12.576], [1.317, 7.613, 8.504], [1.241, 0.821, 17.922], [0.813, 2.128, 5.773], [0.654, 0.821, 16.449], [2.126, 0.716, 7.665], [7.266, 9.474, 10.904], [4.966, 2.288, 15.023], [6.137, 9.443, 6.052], [7.366, 4.467, 9.852], [2.858, 5.758, 11.739], [4.199, 8.583, 12.159], [2.582, 8.381, 12.088], [7.697, 2.856, 14.007], [5.452, 5.758, 7.174], [7.891, 9.376, 12.419], [3.242, 7.932, 6.383], [4.287, 6.706, 6.568], [4.762, 8.815, 10.655], [4.372, 2.923, 6.576], [5.309, 5.519, 8.781], [1.967, 1.314, 11.028], [8.908, 6.267, 13.987], [5.649, 1.532, 17.62], [5.839, 4.063, 15.082], [2.65, 3.355, 20.568], [4.4, 4.769, 21.054], [5.377, 6.874, 16.759], [9.376, 3.123, 18.5], [4.4, 10.016, 21.067], [6.154, 5.881, 20.773], [8.779, 5.485, 15.796], [9.648, 3.351, 20.572], [0.9, 4.766, 21.054], [2.962, 8.337, 18.459], [0.137, 0.187, 14.244], [2.649, 0.629, 20.771], [9.676, 8.528, 18.338], [4.398, 8.642, 22.539], [4.178, 0.565, 16.482], [7.896, 3.393, 22.526], [4.296, 1.275, 13.389], [7.976, 1.836, 18.396], [9.65, 2.1, 22.156], [2.649, 8.603, 20.584], [4.396, 3.397, 22.524], [0.901, 10.014, 21.067], [6.506, 8.383, 17.594], [9.263, 9.472, 16.685], [2.807, 1.413, 17.881], [1.135, 5.991, 17.274], [4.872, 7.922, 15.235], [7.902, 4.767, 21.057], [0.899, 6.201, 22.584], [5.851, 10.228, 15.736], [4.4, 0.958, 22.584], [6.147, 3.356, 20.57], [6.147, 8.604, 20.584], [5.195, 4.619, 16.838], [7.899, 4.486, 18.897], [0.9, 0.956, 22.585], [0.902, 3.395, 22.524], [1.018, 4.715, 18.888], [2.65, 7.348, 22.163], [4.367, 4.035, 18.996], [7.905, 6.2, 22.587], [9.65, 0.624, 20.776], [6.152, 0.629, 20.773], [2.989, 9.489, 16.844], [0.542, 5.412, 15.308], [9.543, 6.665, 17.211], [4.617, 7.204, 18.689], [9.651, 5.879, 20.769], [9.648, 8.6, 20.582], [4.4, 6.202, 22.583], [6.213, 3.346, 18.28], [7.898, 10.014, 21.069], [6.15, 2.104, 22.154], [0.688, 2.129, 18.736], [2.574, 3.34, 18.52], [8.136, 9.746, 18.982], [7.0, 8.978, 13.634], [2.651, 2.105, 22.153], [4.484, 9.701, 19.005], [2.648, 5.881, 20.768], [8.458, 1.041, 15.829], [0.871, 10.0, 18.804], [7.356, 0.029, 17.235], [7.9, 0.955, 22.589], [9.651, 7.347, 22.163], [0.9, 8.642, 22.539], [6.152, 7.35, 22.165], [2.873, 6.828, 16.875], [7.895, 8.641, 22.54], [6.888, 6.011, 15.636], [3.058, 8.219, 15.456], [10.494, 9.283, 10.62], [5.781, 9.058, 14.622], [0.707, 0.378, 11.515], [1.008, 7.541, 18.553], [2.929, 0.802, 14.874], [8.059, 2.417, 15.443], [1.299, 1.124, 14.907], [2.843, 1.884, 12.241], [10.306, 0.4, 12.824], [2.112, 4.021, 16.658], [7.507, 3.586, 16.331], [9.826, 0.164, 15.677], [5.626, 8.477, 18.975], [9.977, 3.722, 16.598]]}, "structure_after_r2SCAN": {"cell_angstrom": [10.5, 10.5, 28.0], "elements": "O Si O O O O Si O O O Si O O O Si O O Si O Si O Si O O O Si O Si Si O Si Si O O O O Si O O O O O Si O O O O O Si Si Si Si O O O O O O O O Si O O Si Si Si O O Si O Si O O Hf O Hf Hf Hf Hf O Hf O Hf Hf O O Hf O Hf O Hf O Hf O O Hf O O O Hf O Hf O O O O O O O O O O Hf O O O O O O O O O O O Hf Hf Hf O Hf O O Hf O O O O Hf O Hf O Hf O O O Li Li Be O O O Be Be O Be O O Be Be O", "tags": "010100001001101001000101011101000010001111011110110101011011111010010011112211221221121212112222111112212221122121222111122212211112121112222121111111111111111", "positions_angstrom": [[2.121, 7.28, 5.411], [6.313, 8.453, 10.128], [10.264, 1.556, 8.146], [4.785, 4.848, 13.851], [2.691, 8.242, 7.9], [8.355, 8.876, 6.966], [4.831, 10.38, 6.295], [0.05, 10.174, 6.185], [6.232, 1.535, 12.449], [6.27, 8.581, 8.534], [0.687, 0.964, 6.922], [4.395, 9.88, 13.0], [1.412, 2.536, 10.093], [10.127, 7.461, 5.782], [1.934, 6.836, 11.568], [0.096, 8.623, 8.198], [5.405, 4.219, 6.561], [6.212, 5.472, 10.103], [1.073, 3.748, 7.751], [0.381, 2.865, 8.905], [3.674, 9.359, 5.716], [8.714, 4.146, 10.683], [3.021, 3.514, 5.888], [0.661, 6.624, 12.485], [0.8, 4.905, 5.427], [1.154, 3.833, 15.689], [8.516, 2.797, 11.553], [7.768, 1.885, 12.665], [0.868, 6.426, 5.995], [6.793, 6.941, 10.454], [1.425, 3.586, 6.176], [3.498, 0.993, 8.517], [4.831, 1.484, 5.821], [4.603, 10.494, 7.887], [8.72, 0.418, 12.621], [6.742, 6.724, 6.804], [9.913, 8.779, 6.736], [4.023, 2.496, 8.12], [3.142, 0.664, 10.058], [1.392, 7.208, 10.063], [1.244, 2.701, 14.623], [9.044, 5.492, 11.527], [6.857, 8.356, 7.048], [5.386, 4.95, 11.369], [4.797, 7.224, 12.714], [9.812, 3.85, 9.566], [9.227, 8.22, 12.254], [1.055, 6.288, 7.614], [4.478, 5.649, 12.505], [9.548, 6.605, 12.607], [1.317, 7.613, 8.504], [1.577, 0.821, 17.994], [0.813, 2.128, 5.773], [0.939, 0.828, 16.54], [2.126, 0.716, 7.665], [7.32, 9.43, 10.947], [5.213, 2.26, 15.053], [6.137, 9.443, 6.052], [7.384, 4.427, 9.825], [2.968, 5.645, 11.836], [4.182, 8.594, 12.106], [2.561, 8.299, 11.974], [7.898, 2.764, 14.033], [5.452, 5.758, 7.174], [8.009, 9.344, 12.43], [3.242, 7.932, 6.383], [4.287, 6.706, 6.568], [4.798, 8.727, 10.617], [4.372, 2.923, 6.576], [5.309, 5.519, 8.781], [2.084, 1.443, 11.074], [9.091, 6.135, 14.045], [5.963, 1.546, 17.667], [6.098, 4.02, 15.137], [3.002, 3.339, 20.652], [4.752, 4.753, 21.138], [5.68, 6.84, 16.898], [9.718, 3.095, 18.604], [4.752, 10.0, 21.151], [6.506, 5.865, 20.857], [9.064, 5.457, 15.916], [10.001, 3.335, 20.656], [1.252, 4.75, 21.138], [3.292, 8.355, 18.542], [0.329, 0.221, 14.334], [3.002, 0.613, 20.855], [9.99, 8.506, 18.422], [4.751, 8.626, 22.623], [4.487, 0.596, 16.506], [8.248, 3.377, 22.61], [4.394, 1.331, 13.376], [8.291, 1.836, 18.492], [10.003, 2.084, 22.24], [3.001, 8.587, 20.668], [4.748, 3.381, 22.608], [1.253, 9.998, 21.151], [6.839, 8.348, 17.704], [9.584, 9.451, 16.771], [3.14, 1.413, 17.933], [1.447, 5.996, 17.373], [5.191, 7.874, 15.351], [8.254, 4.751, 21.141], [1.252, 6.185, 22.668], [6.168, 10.188, 15.854], [4.753, 0.942, 22.668], [6.499, 3.34, 20.654], [6.5, 8.588, 20.668], [5.494, 4.563, 16.896], [8.245, 4.473, 18.949], [1.253, 0.94, 22.669], [1.255, 3.379, 22.608], [1.38, 4.712, 18.975], [3.002, 7.332, 22.247], [4.714, 4.031, 19.079], [8.258, 6.184, 22.671], [10.002, 0.608, 20.86], [6.504, 0.613, 20.857], [3.331, 9.497, 16.903], [0.836, 5.427, 15.392], [9.854, 6.653, 17.319], [4.93, 7.197, 18.817], [10.003, 5.863, 20.853], [10.0, 8.584, 20.666], [4.752, 6.186, 22.667], [6.549, 3.338, 18.365], [8.251, 9.998, 21.153], [6.502, 2.088, 22.238], [1.039, 2.123, 18.827], [2.92, 3.339, 18.595], [8.473, 9.74, 19.071], [7.09, 8.994, 13.64], [3.003, 2.089, 22.237], [4.836, 9.692, 19.084], [3.001, 5.865, 20.852], [8.726, 1.027, 15.929], [1.231, 10.0, 18.878], [7.655, 0.026, 17.358], [8.252, 0.939, 22.673], [10.004, 7.331, 22.247], [1.252, 8.626, 22.623], [6.504, 7.334, 22.249], [3.205, 6.815, 16.986], [8.248, 8.625, 22.624], [7.204, 6.027, 15.814], [3.392, 8.178, 15.576], [11.288, 9.154, 11.398], [6.164, 8.963, 14.861], [0.903, 0.499, 11.701], [1.336, 7.548, 18.63], [3.151, 0.835, 14.933], [8.313, 2.376, 15.472], [1.527, 1.138, 14.994], [3.022, 2.09, 12.205], [10.43, 0.5, 12.943], [2.42, 4.01, 16.73], [7.814, 3.579, 16.334], [10.091, 0.164, 15.789], [5.952, 8.454, 19.077], [10.301, 3.729, 16.713]]}, "run_times": ["melt and quench of 2 cells with the learned potential PET-MAD, 64 runs (159 atoms): 2,230 to 5,603 s each on 4 vCPUs (AMD EPYC, Intel Xeon).", "r²SCAN relaxation, 128 runs (159 atoms): 107 to 1,411 s each on 16 vCPUs (AMD EPYC, Intel Xeon).", "HSE06 single point, 4 runs (159 atoms): 487 to 757 s each on 16 vCPUs (AMD EPYC, Intel Xeon)."]}